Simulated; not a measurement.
{"formula": "YV0.625Al0.375O3", "space_group": "Pnma", "property": "random alloy", "of": {"alloy": "YV1-xAlxO3", "x": 0.375}, "method": {"name": "r²SCAN+U (U = 1 eV on V) on a special quasirandom cell of 80 atoms, at 0 K and without the entropy of mixing; the gap is HSE06's without spin–orbit coupling, from that cell's highest filled level to its lowest empty one", "program": "The DFT code, and icet 4.0 for the arrangement", "known_error": "In our tests on seven magnetic oxides of Ti or V, HSE06's gap was 0.9 to 2.2 eV wider than the measured one."}, "notes": ["The gap is that of one small arrangement, whose outermost levels may lie on a few atoms, so it can differ in a larger cell.", "r²SCAN+U can choose the wrong magnetic order for an end member, or give one to a crystal that really has none.", "The distances are means over each shared site's 6 nearest atoms.", "The formation energy is relative to hcp Y (ferromagnetic in r²SCAN, unlike the real metal; the moments lower that metal by about 40 meV per Y atom), fcc Al, V's fitted energy and O₂'s fitted energy."], "structure": {"cell": {"a": 5.559, "b": 7.476, "c": 5.243}, "sites": [["Y", "4c", 0.0663, 0.25, 0.4829], [{"V": 0.625, "Al": 0.375}, "4a", 0, 0, 0], ["O", "4c", 0.4649, 0.25, 0.6029], ["O", "8d", 0.1948, 0.5526, 0.6978]], "relaxed_in": "r²SCAN+U", "starting_structure": "one between the relaxed YVO3 and YAlO3, both begun in the structure of YVO3, which is a measured one from the Crystallography Open Database"}, "values": {"band_gap_eV": 2.47, "mixing_energy_meV_per_atom": 9.3, "interaction_parameter_eV_per_shared_site": 0.199, "formation_energy_eV_per_atom": -3.443, "net_spin_moment_μB_per_atom": 0.25, "mean_sizes_of_spin_moments_in_atomic_spheres_μB": {"V": 1.5}, "density_g_per_cm3": 5.45, "volume_Å3_per_atom": 10.89, "volume_above_vegards_law_percent": 0.3, "mean_nearest_neighbour_distances_Å": {"V–O": 2.01, "Al–O": 1.93}}, "ground_state": {"method": "r²SCAN+U", "program": "dft", "energy_above_hull_meV_per_atom": 9}, "notes_on_the_results": {"notes": ["The cell's spins were started in the ferromagnetic order that was found for YVO3, with its ions' orbitals filled as in the end members. No other start was tried, so a lower state may exist, and a real alloy's spins may be disordered. The mixing energy is taken from each end member's own lowest state, which for YAlO3 has no moments.", "The structure is the supercell's average, in YVO3's symmetry, and the atoms lie up to 0.12 Å from its sites. A learned potential took the relaxation's first steps, and DFT finished it."]}, "run_times": {"this_property": ["r²SCAN+U single point, 12 runs (20 atoms): from 7 s (90 k-points, light settings) to 74 s (192 k-points, spin-polarised) on 4 vCPUs, summing to 6.8 min.", "r²SCAN+U single point, 21 runs (spin-polarised): from 14 s (20 atoms, 90 k-points, light settings) to 2.0 min (40 atoms, 48 k-points, light settings) on 16 vCPUs, summing to 20 min.", "r²SCAN+U search for the lowest filling of the orbitals, 2 runs (20 atoms, 18 k-points, spin-polarised, light settings): 43 s to 5.8 min each on 4 vCPUs (Intel Xeon).", "r²SCAN+U relaxation, 2 runs (20 atoms, spin-polarised): 73 s (90 k-points, 4 steps) and 84 s (36 k-points, 8 steps) on 4 vCPUs.", "r²SCAN+U relaxation (40 atoms, 24 k-points, spin-polarised, 5 steps): 6 s on one H100 GPU.", "r²SCAN+U single point with band energies (20 atoms, 200 k-points, bands at 118 k-points, spin-polarised): 41 s on 16 vCPUs (AMD EPYC).", "r²SCAN+U single point with band energies (20 atoms, 200 k-points, bands at 24 k-points, spin-polarised): 64 s on 4 vCPUs (Intel Xeon Platinum 8375C).", "The learned potential PET-MAD, first guess at the structure, which DFT may not use (20 atoms): 12 s on 4 vCPUs (AMD EPYC).", "r²SCAN single point, 3 runs (20 atoms): from 13 s (200 k-points) to 26 s (54 k-points, spin-polarised) on 4 vCPUs (Intel Xeon), summing to 54 s.", "r²SCAN relaxation (20 atoms, 54 k-points, 5 steps): 6 s on 16 vCPUs (Intel Xeon).", "r²SCAN relaxation (20 atoms, 36 k-points, 6 steps): 27 s on 4 vCPUs (Intel Xeon).", "r²SCAN single point with band energies, 2 runs (20 atoms, 200 k-points): 8 s (bands at 12 k-points) and 14 s (bands at 80 k-points) on 16 vCPUs (Intel Xeon).", "The learned potential PET-OMat, relaxations of the shaken end members, with the choice of their supercell (80 atoms): 57 s on 4 vCPUs (AMD EPYC).", "icet and the learned potential PET-OMat, search for a special quasirandom structure, and its relaxation to start DFT from (80 atoms): 30 s on 4 vCPUs (Intel Xeon).", "r²SCAN+U relaxation, unconverged, 2 runs (80 atoms, 3×3×3 k-mesh, spin-polarised, 6 steps): 39 to 52 min each on 16 vCPUs (Intel Xeon).", "r²SCAN+U relaxation (80 atoms, 3×3×3 k-mesh, spin-polarised, 6 steps): 25 min on 16 vCPUs (Intel Xeon).", "r²SCAN+U single point (80 atoms, 48 k-points, spin-polarised): 11 min on 16 vCPUs (Intel Xeon).", "r²SCAN+U single point with band energies, 2 runs (80 atoms, 48 k-points, spin-polarised): 13 min (bands at 44 k-points) and 23 min (bands at 120 k-points) on 16 vCPUs (Intel Xeon).", "HSE06 single point with band energies (80 atoms, 8 k-points, bands at 1 k-point, spin-polarised): 8.1 min on 32 vCPUs (Intel Xeon).", "Together these used 55 vCPU-hours and 6 s of an H100.", "Its runs, timed or not, include those on its pure end members."]}}